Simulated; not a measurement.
{"series": "Wet etching of SiH(SiH₃)₂–GeH₃, with 3 further water molecules", "what_changes": "the etchant", "about": "These values are gathered from the members' own records, and the series may have further members that aren't given here. A pair of members is compared in the methods that have both. The methods disagree on it if two put it in opposite orders, each by more than any stated margin, and it's otherwise too close to tell if one is within that margin. Signs are counted likewise. A percentage is null where the mean size is within the margin. Agreement between methods doesn't show that they're right.", "quantities": [{"quantity": "the free-energy barrier at 25 °C, in kJ/mol, as the largest rise from the separate reactants, their complex or an intermediate", "methods_and_checks": ["Each cluster is a free molecule, whose name gives the bond that breaks after a dash, or as atoms 1 and 2 of its SMILES, and one step's rate isn't a film's etch rate. The functionals' values are def2-TZVPD single points by PySCF 2.15.1, in SMD water unless another continuum is named, on B3LYP-D4's structures, which a learned potential proposed, and with B3LYP-D4's vibrations. Any CCSD(T) is Psi4 1.11's DLPNO, with MP2's correction to the basis limit and ωB97M-V's solvation. The separate reactants are the cluster alone, and the etchant with its waters, each at 1 mol/L but for water, which is pure. Every method's barrier is along the path whose top is the lowest found by ωB97M-V, though it may start from a minimum beside that path, and every method's highest free energy is on that same path, which needn't be the lowest by the other methods. These calculations missed their check against measurements. ωB97M-V's barriers are 13 kJ/mol (17%) off on average for molecules in water, and order 49 of 53 clearly different pairs rightly, but its differences are about as far off as the measured ones are large. Against films' etch rates it's 27 kJ/mol (30%) off for Si, Ge and their compounds, and 44 (54%) too low for metals' oxides. It orders only 24 of 35 clear pairs of films rightly, and wrongly makes nitride faster than silica in dilute HF, and Ge slower than Si in H₂O₂.", {"for": ["OH⁻"], "about": "Water's own path also runs in such a bath, so a barrier above water's doesn't mean that this etchant slows the step."}, {"for": ["H₂O₂, as an oxidant", "HO₂⁻, as an oxidant", "peracetic acid, as an oxidant"], "about": "In our oxidations by peroxides, ωB97M-V is on average 14 kJ/mol (about 12% of the barrier) above CCSD(T) at 100 highest saddles whose O–O is over 1.7 Å, by up to 49, but on average level with it at 292 shorter ones. So a barrier with a long O–O is probably too high, and its choice between two mechanisms with unlike O–O lengths is unreliable."}, {"for": ["H₂O₂, as an oxidant", "HO₂⁻, as an oxidant", "peracetic acid, as an oxidant"], "about": "The products' complex is the lowest oxidised form that was found, which may lie further steps beyond the last saddle."}], "members": [{"member": "water", "note": "Direct.", "ωB97M-V": 133.6, "PBE0-D3(BJ)": 134.3, "r²SCAN-D4": 130.3, "LC-ωPBE-D3(BJ)": 149.7, "ωB97M-V in C-PCM": 142.4}, {"member": "OH⁻", "note": "Associative.", "ωB97M-V": 56.8, "PBE0-D3(BJ)": 62.7, "r²SCAN-D4": 59.2, "ωB97M-V in C-PCM": 50.5}, {"member": "HF", "note": "Associative.", "ωB97M-V": 106.1, "PBE0-D3(BJ)": 112.5, "r²SCAN-D4": 105.8, "LC-ωPBE-D3(BJ)": 126.0, "ωB97M-V in C-PCM": 123.6}, {"member": "F⁻", "note": "Associative.", "ωB97M-V": 93.1, "PBE0-D3(BJ)": 107.3, "r²SCAN-D4": 100.6, "LC-ωPBE-D3(BJ)": 120.8, "ωB97M-V in C-PCM": 87.0}, {"member": "HF₂⁻", "note": "Associative. Its record lists a doubt.", "ωB97M-V": 121.3, "PBE0-D3(BJ)": 127.6, "r²SCAN-D4": 110.8, "LC-ωPBE-D3(BJ)": 138.0, "ωB97M-V in C-PCM": 113.1}, {"member": "H₂O₂, as an oxidant", "note": "Oxidation in several steps.", "ωB97M-V": 137.7, "PBE0-D3(BJ)": 122.9, "r²SCAN-D4": 95.7, "LC-ωPBE-D3(BJ)": 155.3, "ωB97M-V in C-PCM": 144.6}, {"member": "HO₂⁻, as an oxidant", "note": "Oxidation in several steps.", "ωB97M-V": 63.3, "PBE0-D3(BJ)": 58.8, "r²SCAN-D4": 47.4, "LC-ωPBE-D3(BJ)": 88.7, "ωB97M-V in C-PCM": 54.1}, {"member": "peracetic acid, as an oxidant", "note": "Oxidation in one step.", "ωB97M-V": 126.2, "PBE0-D3(BJ)": 114.1, "r²SCAN-D4": 84.1, "LC-ωPBE-D3(BJ)": 145.7, "ωB97M-V in C-PCM": 137.3}]}, {"quantity": "the path's highest free energy above the separate reactants at 25 °C, in kJ/mol", "methods_and_checks": ["Each cluster is a free molecule, whose name gives the bond that breaks after a dash, or as atoms 1 and 2 of its SMILES, and one step's rate isn't a film's etch rate. The functionals' values are def2-TZVPD single points by PySCF 2.15.1, in SMD water unless another continuum is named, on B3LYP-D4's structures, which a learned potential proposed, and with B3LYP-D4's vibrations. Any CCSD(T) is Psi4 1.11's DLPNO, with MP2's correction to the basis limit and ωB97M-V's solvation. The separate reactants are the cluster alone, and the etchant with its waters, each at 1 mol/L but for water, which is pure. Every method's barrier is along the path whose top is the lowest found by ωB97M-V, though it may start from a minimum beside that path, and every method's highest free energy is on that same path, which needn't be the lowest by the other methods. These calculations missed their check against measurements. ωB97M-V's barriers are 13 kJ/mol (17%) off on average for molecules in water, and order 49 of 53 clearly different pairs rightly, but its differences are about as far off as the measured ones are large. Against films' etch rates it's 27 kJ/mol (30%) off for Si, Ge and their compounds, and 44 (54%) too low for metals' oxides. It orders only 24 of 35 clear pairs of films rightly, and wrongly makes nitride faster than silica in dilute HF, and Ge slower than Si in H₂O₂.", {"for": ["OH⁻"], "about": "Water's own path also runs in such a bath, so a barrier above water's doesn't mean that this etchant slows the step."}, {"for": ["H₂O₂, as an oxidant", "HO₂⁻, as an oxidant", "peracetic acid, as an oxidant"], "about": "In our oxidations by peroxides, ωB97M-V is on average 14 kJ/mol (about 12% of the barrier) above CCSD(T) at 100 highest saddles whose O–O is over 1.7 Å, by up to 49, but on average level with it at 292 shorter ones. So a barrier with a long O–O is probably too high, and its choice between two mechanisms with unlike O–O lengths is unreliable."}, {"for": ["H₂O₂, as an oxidant", "HO₂⁻, as an oxidant", "peracetic acid, as an oxidant"], "about": "The products' complex is the lowest oxidised form that was found, which may lie further steps beyond the last saddle."}], "members": [{"member": "water", "ωB97M-V": 133.6, "PBE0-D3(BJ)": 134.3, "r²SCAN-D4": 130.3, "LC-ωPBE-D3(BJ)": 149.7, "ωB97M-V in C-PCM": 142.4}, {"member": "OH⁻", "ωB97M-V": 56.8, "PBE0-D3(BJ)": 62.7, "r²SCAN-D4": 59.2, "ωB97M-V in C-PCM": 50.5}, {"member": "HF", "ωB97M-V": 106.1, "PBE0-D3(BJ)": 112.5, "r²SCAN-D4": 105.8, "LC-ωPBE-D3(BJ)": 126.0, "ωB97M-V in C-PCM": 123.6}, {"member": "F⁻", "ωB97M-V": 93.1, "PBE0-D3(BJ)": 107.3, "r²SCAN-D4": 100.6, "LC-ωPBE-D3(BJ)": 120.8, "ωB97M-V in C-PCM": 87.0}, {"member": "HF₂⁻", "ωB97M-V": 121.3, "PBE0-D3(BJ)": 127.6, "r²SCAN-D4": 110.8, "LC-ωPBE-D3(BJ)": 138.0, "ωB97M-V in C-PCM": 113.1}, {"member": "H₂O₂, as an oxidant", "ωB97M-V": 137.7, "PBE0-D3(BJ)": 122.9, "r²SCAN-D4": 95.7, "LC-ωPBE-D3(BJ)": 155.3, "ωB97M-V in C-PCM": 144.6}, {"member": "HO₂⁻, as an oxidant", "ωB97M-V": 63.3, "PBE0-D3(BJ)": 58.8, "r²SCAN-D4": 47.4, "LC-ωPBE-D3(BJ)": 88.7, "ωB97M-V in C-PCM": 54.1}, {"member": "peracetic acid, as an oxidant", "ωB97M-V": 126.2, "PBE0-D3(BJ)": 114.1, "r²SCAN-D4": 84.1, "LC-ωPBE-D3(BJ)": 145.7, "ωB97M-V in C-PCM": 137.3}]}, {"quantity": "the free energy of the whole reaction with the neutral reagent, between separate molecules with no explicit water at 25 °C, in kJ/mol", "methods_and_checks": ["Each cluster is a free molecule, whose name gives the bond that breaks after a dash, or as atoms 1 and 2 of its SMILES, and one step's rate isn't a film's etch rate. The functionals' values are def2-TZVPD single points by PySCF 2.15.1, in SMD water unless another continuum is named, on B3LYP-D4's structures, which a learned potential proposed, and with B3LYP-D4's vibrations. Any CCSD(T) is Psi4 1.11's DLPNO, with MP2's correction to the basis limit and ωB97M-V's solvation. The separate reactants are the cluster alone, and the etchant with its waters, each at 1 mol/L but for water, which is pure.", "Against eight measured equilibria, ωB97M-V's net reactions are 28 kJ/mol (109%) too favourable for the four in which HF replaces a borate's OH, and 6 (47%) off on average for the rest.", {"for": ["HF"], "about": "Against the NBS tables (Wagman et al., J. Phys. Chem. Ref. Data 11, Suppl. 2, 1982), ωB97M-V in SMD hydrates a lone HF 14 kJ/mol (43%) too weakly, and a water 4 kJ/mol (16%) too strongly, which by itself makes the side with HF too high."}], "members": [{"member": "water", "ωB97M-V": -45.3, "PBE0-D3(BJ)": -28.9, "r²SCAN-D4": -41.1, "LC-ωPBE-D3(BJ)": -35.9, "CCSD(T)": -39.2, "ωB97M-V in C-PCM": -49.6}, {"member": "HF", "ωB97M-V": -77.3, "PBE0-D3(BJ)": -57.9, "r²SCAN-D4": -73.2, "LC-ωPBE-D3(BJ)": -66.4, "CCSD(T)": -70.7, "ωB97M-V in C-PCM": -78.8}, {"member": "H₂O₂, as an oxidant", "ωB97M-V": -403.6, "PBE0-D3(BJ)": -382.7, "r²SCAN-D4": -393.0, "LC-ωPBE-D3(BJ)": -397.6, "CCSD(T)": -408.9, "ωB97M-V in C-PCM": -400.2}, {"member": "peracetic acid, as an oxidant", "ωB97M-V": -406.9, "PBE0-D3(BJ)": -383.7, "r²SCAN-D4": -386.9, "LC-ωPBE-D3(BJ)": -402.0, "CCSD(T)": -409.6, "ωB97M-V in C-PCM": -401.6}], "agreement": {"margin": 4.0, "all methods": {"on_each_member's_sign": {"agree": 4, "disagree": 0}, "on_each_pair's_order": {"agree": 5, "disagree": 1}}, "PBE0-D3(BJ) against ωB97M-V": {"on_each_member's_sign": {"agree": 4, "disagree": 0}, "on_each_pair's_order": {"agree": 5, "disagree": 0, "too_close_to_tell": 1}, "mean_difference": 20.0, "mean_absolute_difference_as_percent_of_the_mean_size": 8.6, "mean_absolute_difference_in_changes_between_members_as_percent_of_their_mean_size": 1.6}, "r²SCAN-D4 against ωB97M-V": {"on_each_member's_sign": {"agree": 4, "disagree": 0}, "on_each_pair's_order": {"agree": 5, "disagree": 0, "too_close_to_tell": 1}, "mean_difference": 9.73, "mean_absolute_difference_as_percent_of_the_mean_size": 4.2, "mean_absolute_difference_in_changes_between_members_as_percent_of_their_mean_size": 3.8}, "LC-ωPBE-D3(BJ) against ωB97M-V": {"on_each_member's_sign": {"agree": 4, "disagree": 0}, "on_each_pair's_order": {"agree": 5, "disagree": 0, "too_close_to_tell": 1}, "mean_difference": 7.8, "mean_absolute_difference_as_percent_of_the_mean_size": 3.3, "mean_absolute_difference_in_changes_between_members_as_percent_of_their_mean_size": 1.5}, "CCSD(T) against ωB97M-V": {"on_each_member's_sign": {"agree": 4, "disagree": 0}, "on_each_pair's_order": {"agree": 5, "disagree": 0, "too_close_to_tell": 1}, "mean_difference": 1.17, "mean_absolute_difference_as_percent_of_the_mean_size": 2.2, "mean_absolute_difference_in_changes_between_members_as_percent_of_their_mean_size": 3.2}, "ωB97M-V in C-PCM against ωB97M-V": {"on_each_member's_sign": {"agree": 4, "disagree": 0}, "on_each_pair's_order": {"agree": 5, "disagree": 0, "too_close_to_tell": 1}, "mean_difference": 0.725, "mean_absolute_difference_as_percent_of_the_mean_size": 1.6, "mean_absolute_difference_in_changes_between_members_as_percent_of_their_mean_size": 2.4}}}]}